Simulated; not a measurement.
{"material": "amorphous B₀.₇Sc₀.₃O₀.₉₁N₀.₃₉ on 4H-SiC", "family": "amorphous insulators on GaN and silicon carbide", "design": {"channel": "4H-SiC", "host": "B", "guest": "Sc", "share": 0.3, "nitrogen": 0.3}, "what": "one cell of amorphous B₀.₇Sc₀.₃O₀.₉₁N₀.₃₉", "formula": "Sc17B39N22O51", "method": "Quenched from the melt with the learned potential PET-MAD, which also gave the vibrations, and relaxed with its cell in r²SCAN (our DFT code). The gap with vibrations is from one snapshot, so its difference from the gap at rest is noisy. A gap is at Γ. It passes over one filled level for every 20 anions, and up to as many empty ones that are spread over fewer than ten atoms. The optical permittivity is from r²SCAN in VASP.", "check_against_measurements": {"summary": "Barriers for holes were compared with 18 photoemission values from three groups, mostly of simple oxides on GaN. A change of insulator within one group's values was 0.63 eV off, against 1.03 eV for predicting no change, but among the metal oxides alone it was hardly better than predicting no change. Barriers for electrons failed the same check (1.6 eV off, no better than no change), and oxynitrides, the interface's own dipole and the other properties are unchecked.", "properties": {"barrier for holes": {"bar": "missed, with an error in a change of 0.63 eV, where 0.5 was allowed and predicting no change gives 1.03", "least_change_taken_as_resolved": "0.65 eV"}}, "failed": {"barrier for electrons": "an error in a change of 1.63 eV, against a bar of 0.50 and 1.60 for predicting no change"}}, "known_limit": "Against 12 measured cases on GaN and SiC, ten of this method's conduction edges were within about 0.8 eV, as often high as low. MgO's was about 3 eV too low, and that of an oxide of Al and Ti 1.5 eV too high. So a change in the barrier for electrons between insulators was no better than predicting none.", "caveats": ["By our own rule, a cell is partly crystallised if its cations' strongest Bragg peak is over half a perfect crystal's. Glassy ones have 0.15 to 0.4 of it, and some lie between.", "The hybrid's gaps of these glasses can miss those of real films by about 2 eV either way. Silica's is 9.9 eV against a measured 8.9 (Afanas'ev and Stesmans, 2000), and MgO's barriers on GaN are 2.3 eV for holes and 0.1 for electrons, against a measured 1.2 and 2.8 (Supardan and colleagues, 2019)."], "quench_ps": 14.7, "partly_crystallised": false, "density_g_cm3": 2.3, "optical_permittivity_zz": 3.026, "gap_ev": {"r2scan": 4.178, "hse06": 5.128, "dielectric_dependent_pbe0": 6.685, "dielectric_dependent_pbe0_with_vibrations": 6.258}, "cations": {"B": {"anions_around": 2.897, "median_bond_angstrom": 1.4}, "Sc": {"anions_around": 5.588, "median_bond_angstrom": 2.127}}, "largest_force_left_ev_angstrom": 0.059, "structure_from_learned_potential": {"lattice_angstrom": [[11.891, 0.0, 0.0], [0.0, 11.891, 0.0], [0.0, 0.0, 11.891]], "sites_fractional": [["N", 0.1436, 0.7237, 0.4436], ["B", 0.4538, 0.2427, 0.1312], ["B", 0.588, 0.7638, 0.7411], ["O", 0.2716, 0.4998, 0.7666], ["O", 0.8951, 0.6265, 0.7495], ["B", 0.3385, 0.0111, 0.6751], ["B", 0.8612, 0.5823, 0.6499], ["B", 0.3103, 0.7229, 0.8827], ["N", 0.3942, 0.9572, 0.2447], ["O", 0.5335, 0.9995, 0.9178], ["O", 0.8644, 0.452, 0.9346], ["B", 0.7312, 0.153, 0.7646], ["O", 0.2163, 0.5783, 0.2594], ["O", 0.3956, 0.547, 0.4181], ["O", 0.8423, 0.9406, 0.1089], ["N", 0.3648, 0.6094, 0.6128], ["N", 0.8436, 0.0221, 0.5505], ["B", 0.2269, 0.0958, 0.3623], ["B", 0.424, 0.721, 0.5928], ["N", 0.4039, 0.6698, 0.9367], ["B", 0.9667, 0.5044, 0.9667], ["N", 0.3619, 0.4, 0.5503], ["N", 0.7115, 0.0581, 0.0052], ["O", 0.6789, 0.982, 0.2297], ["O", 0.8603, 0.5965, 0.1542], ["B", 0.3706, 0.518, 0.5305], ["Sc", 0.2122, 0.8882, 0.7792], ["O", 0.2448, 0.5678, 0.0084], ["O", 0.2794, 0.701, 0.7715], ["Sc", 0.5789, 0.59, 0.3482], ["O", 0.2395, 0.1355, 0.9121], ["O", 0.5367, 0.2123, 0.4687], ["O", 0.0518, 0.4449, 0.0117], ["B", 0.6904, 0.9364, 0.3452], ["O", 0.2375, 0.7972, 0.9316], ["N", 0.6257, 0.0602, 0.5746], ["B", 0.2915, 0.9169, 0.2911], ["N", 0.3032, 0.1451, 0.2821], ["O", 0.4265, 0.5296, 0.0873], ["B", 0.5875, 0.4522, 0.8511], ["B", 0.3005, 0.2614, 0.2517], ["O", 0.7041, 0.7912, 0.7317], ["Sc", 0.3505, 0.4639, 0.2343], ["B", 0.791, 0.3422, 0.1921], ["O", 0.4005, 0.0207, 0.5798], ["O", 0.1914, 0.2922, 0.6633], ["N", 0.8058, 0.1449, 0.6855], ["B", 0.7642, 0.4315, 0.9798], ["B", 0.5579, 0.1621, 0.5669], ["B", 0.7074, 0.7588, 0.8462], ["O", 0.4695, 0.7018, 0.2865], ["B", 0.1333, 0.7723, 0.5415], ["Sc", 0.0931, 0.837, 0.325], ["B", 0.022, 0.4735, 0.5777], ["O", 0.0895, 0.3041, 0.8287], ["B", 0.3266, 0.2007, 0.8839], ["O", 0.2621, 0.3431, 0.3252], ["O", 0.9032, 0.0096, 0.9343], ["B", 0.8888, 0.6617, 0.8598], ["O", 0.7724, 0.2347, 0.2198], ["O", 0.9898, 0.9342, 0.4377], ["N", 0.8031, 0.73, 0.9093], ["N", 0.5147, 0.7681, 0.6501], ["Sc", 0.1252, 0.131, 0.7899], ["O", 0.0907, 0.4418, 0.4937], ["B", 0.1325, 0.6372, 0.2246], ["O", 0.1275, 0.8346, 0.6294], ["B", 0.6279, 0.0641, 0.9202], ["B", 0.5273, 0.1811, 0.7755], ["N", 0.5866, 0.7446, 0.863], ["B", 0.7387, 0.0662, 0.5909], ["B", 0.3897, 0.0738, 0.2339], ["O", 0.674, 0.5552, 0.2092], ["O", 0.0093, 0.8448, 0.9928], ["Sc", 0.2065, 0.3282, 0.4901], ["O", 0.3204, 0.3172, 0.885], ["N", 0.3801, 0.9523, 0.7782], ["O", 0.5524, 0.2794, 0.0838], ["O", 0.5199, 0.2226, 0.6669], ["N", 0.6548, 0.463, 0.9381], ["O", 0.5152, 0.4345, 0.7759], ["N", 0.3555, 0.3035, 0.1534], ["O", 0.1723, 0.1588, 0.4444], ["O", 0.7506, 0.5594, 0.6256], ["O", 0.6157, 0.4788, 0.4961], ["Sc", 0.6562, 0.147, 0.1451], ["B", 0.7486, 0.9047, 0.168], ["N", 0.2099, 0.976, 0.3629], ["Sc", 0.3679, 0.3612, 0.7189], ["B", 0.9981, 0.9383, 0.9289], ["Sc", 0.1283, 0.0174, 0.5356], ["O", 0.3882, 0.7856, 0.5019], ["O", 0.8005, 0.9291, 0.3749], ["O", 0.0764, 0.9713, 0.851], ["Sc", 0.1135, 0.7058, 0.0121], ["Sc", 0.5258, 0.8341, 0.2083], ["O", 0.5242, 0.7836, 0.0553], ["O", 0.2565, 0.8095, 0.2645], ["O", 0.941, 0.5548, 0.569], ["O", 0.0124, 0.1076, 0.6429], ["O", 0.695, 0.6502, 0.451], ["Sc", 0.5784, 0.4506, 0.1103], ["O", 0.7511, 0.3752, 0.0832], ["Sc", 0.5039, 0.3699, 0.4444], ["Sc", 0.3158, 0.6977, 0.3774], ["B", 0.1018, 0.3409, 0.7206], ["B", 0.4421, 0.0247, 0.8457], ["O", 0.8221, 0.4288, 0.2589], ["N", 0.6359, 0.1502, 0.8266], ["Sc", 0.5194, 0.9109, 0.5433], ["N", 0.0618, 0.7127, 0.1845], ["B", 0.7894, 0.5329, 0.2096], ["O", 0.723, 0.7976, 0.1723], ["B", 0.8795, 0.9583, 0.4543], ["B", 0.6922, 0.5647, 0.5255], ["B", 0.3604, 0.5893, 0.0131], ["B", 0.3058, 0.5982, 0.7177], ["N", 0.9772, 0.6236, 0.9399], ["N", 0.221, 0.0376, 0.6787], ["O", 0.5969, 0.8948, 0.3873], ["O", 0.0285, 0.4197, 0.6823], ["O", 0.5116, 0.4276, 0.2798], ["B", 0.819, 0.0055, 0.012], ["N", 0.429, 0.1519, 0.8368], ["Sc", 0.8698, 0.7378, 0.0705], ["O", 0.4745, 0.1313, 0.1721], ["B", 0.5097, 0.7352, 0.9548], ["B", 0.9034, 0.0922, 0.6292], ["Sc", 0.1877, 0.4228, 0.9223]]}, "structure_after_r2scan": {"lattice_angstrom": [[11.798, 0.271, -0.46], [0.271, 11.93, -0.633], [-0.46, -0.633, 11.905]], "sites_fractional": [["N", 0.1376, 0.7519, 0.4328], ["B", 0.4344, 0.2287, 0.1195], ["B", 0.5856, 0.7805, 0.7627], ["O", 0.2935, 0.535, 0.7416], ["O", 0.889, 0.6208, 0.7704], ["B", 0.3209, 0.9993, 0.6772], ["B", 0.8509, 0.586, 0.6634], ["B", 0.3229, 0.7234, 0.8883], ["N", 0.3659, 0.9592, 0.2262], ["O", 0.5298, 0.9992, 0.9165], ["O", 0.8672, 0.4172, 0.9567], ["B", 0.7327, 0.146, 0.7729], ["O", 0.2097, 0.5746, 0.2566], ["O", 0.3939, 0.5476, 0.4045], ["O", 0.8773, 0.0186, 0.1294], ["N", 0.3826, 0.6302, 0.5983], ["N", 0.843, 0.0384, 0.5501], ["B", 0.2047, 0.1145, 0.339], ["B", 0.4428, 0.7339, 0.5855], ["N", 0.4039, 0.6684, 0.9618], ["B", 0.9689, 0.4753, 0.9823], ["N", 0.3684, 0.4165, 0.5367], ["N", 0.7127, 0.0502, 0.0065], ["O", 0.7278, 0.9728, 0.2405], ["O", 0.8576, 0.5936, 0.2004], ["B", 0.3783, 0.5307, 0.5171], ["Sc", 0.2028, 0.8715, 0.7756], ["O", 0.2436, 0.5558, 0.0005], ["O", 0.3342, 0.7272, 0.7739], ["Sc", 0.5669, 0.5831, 0.3441], ["O", 0.2505, 0.1846, 0.9144], ["O", 0.5218, 0.2151, 0.475], ["O", 0.0612, 0.4187, 0.0263], ["B", 0.6984, 0.9127, 0.3332], ["O", 0.2287, 0.7826, 0.9222], ["N", 0.6235, 0.0647, 0.5676], ["B", 0.269, 0.9253, 0.2761], ["N", 0.278, 0.1533, 0.2602], ["O", 0.4278, 0.5068, 0.0758], ["B", 0.596, 0.4553, 0.8498], ["B", 0.2816, 0.2676, 0.2335], ["O", 0.7004, 0.8141, 0.782], ["Sc", 0.3487, 0.4661, 0.2225], ["B", 0.7832, 0.3243, 0.1994], ["O", 0.4004, 0.0063, 0.6008], ["O", 0.2063, 0.3166, 0.6467], ["N", 0.8037, 0.159, 0.6979], ["B", 0.7649, 0.4029, 0.9914], ["B", 0.5524, 0.1676, 0.5698], ["B", 0.7001, 0.7546, 0.8783], ["O", 0.4424, 0.6744, 0.2647], ["B", 0.1233, 0.7586, 0.5417], ["Sc", 0.0709, 0.8458, 0.3051], ["B", 0.0177, 0.4866, 0.5835], ["O", 0.1066, 0.3051, 0.8097], ["B", 0.3429, 0.2239, 0.8691], ["O", 0.2555, 0.3575, 0.3095], ["O", 0.9035, 0.0114, 0.9334], ["B", 0.8767, 0.6406, 0.8846], ["O", 0.748, 0.2291, 0.233], ["O", 0.982, 0.9491, 0.4313], ["N", 0.793, 0.7087, 0.942], ["N", 0.5235, 0.7926, 0.6589], ["Sc", 0.1316, 0.1234, 0.7863], ["O", 0.0899, 0.4708, 0.5007], ["B", 0.1308, 0.6303, 0.2057], ["O", 0.1178, 0.7715, 0.6484], ["B", 0.6296, 0.0539, 0.9158], ["B", 0.5287, 0.172, 0.773], ["N", 0.5778, 0.7351, 0.8732], ["B", 0.7369, 0.0752, 0.5918], ["B", 0.3642, 0.0742, 0.216], ["O", 0.6717, 0.5354, 0.2162], ["O", 0.0147, 0.84, 0.9639], ["Sc", 0.2057, 0.3539, 0.4766], ["O", 0.347, 0.3387, 0.8675], ["N", 0.3487, 0.9649, 0.792], ["O", 0.5348, 0.2536, 0.0789], ["O", 0.5191, 0.2251, 0.675], ["N", 0.6559, 0.4408, 0.9461], ["O", 0.529, 0.4579, 0.7634], ["N", 0.3322, 0.297, 0.133], ["O", 0.1584, 0.1861, 0.4249], ["O", 0.738, 0.571, 0.6341], ["O", 0.6159, 0.4774, 0.486], ["Sc", 0.6439, 0.1221, 0.1511], ["B", 0.8364, 0.9468, 0.1968], ["N", 0.1855, 0.9958, 0.3379], ["Sc", 0.3708, 0.3891, 0.7079], ["B", 0.0007, 0.9397, 0.9204], ["Sc", 0.1128, 0.052, 0.5086], ["O", 0.4168, 0.7826, 0.4836], ["O", 0.785, 0.8927, 0.4109], ["O", 0.0795, 0.9802, 0.853], ["Sc", 0.1099, 0.6954, 0.9903], ["Sc", 0.4792, 0.8152, 0.2079], ["O", 0.5604, 0.7605, 0.0759], ["O", 0.2475, 0.8119, 0.2624], ["O", 0.927, 0.5625, 0.5808], ["O", 0.0106, 0.1396, 0.6417], ["O", 0.6663, 0.6585, 0.4672], ["Sc", 0.5755, 0.4221, 0.1052], ["O", 0.7498, 0.3425, 0.0851], ["Sc", 0.5009, 0.3674, 0.4322], ["Sc", 0.3031, 0.7016, 0.3744], ["B", 0.1133, 0.3492, 0.7086], ["B", 0.4341, 0.0297, 0.8489], ["O", 0.8287, 0.4138, 0.2643], ["N", 0.6374, 0.1278, 0.8235], ["Sc", 0.526, 0.9123, 0.5408], ["N", 0.0647, 0.7066, 0.1598], ["B", 0.7896, 0.5185, 0.229], ["O", 0.8959, 0.8517, 0.2172], ["B", 0.8728, 0.9571, 0.46], ["B", 0.6775, 0.571, 0.5314], ["B", 0.3587, 0.5781, 0.0128], ["B", 0.3368, 0.6246, 0.7056], ["N", 0.9682, 0.592, 0.9593], ["N", 0.1992, 0.0142, 0.6535], ["O", 0.5919, 0.8815, 0.3393], ["O", 0.0282, 0.4223, 0.6752], ["O", 0.5084, 0.4145, 0.2686], ["B", 0.8315, 0.0267, 0.0186], ["N", 0.4318, 0.1506, 0.8283], ["Sc", 0.8849, 0.7042, 0.1002], ["O", 0.4526, 0.1225, 0.1647], ["B", 0.5187, 0.7195, 0.9706], ["B", 0.9018, 0.1156, 0.6328], ["Sc", 0.2014, 0.3635, 0.9619]]}, "run_times": ["r²SCAN and HSE06 on the channel's crystal in our DFT code (8 atoms): 8 s on 16 vCPUs (Intel Xeon).", "melt, quench and vibrations of the glass with PET-MAD, 6 runs (129 atoms): 2,625 to 3,085 s each on 4 vCPUs (AMD EPYC).", "r²SCAN relaxation of the glass in our DFT code, 6 runs (129 atoms): 164 to 560 s each on 16 vCPUs (AMD EPYC, Intel Xeon).", "levels of the glass in our DFT code, once with HSE06 and twice with dielectric-dependent PBE0, 6 runs (129 atoms): 253 to 499 s each on 16 vCPUs (AMD EPYC).", "melt and quench of the insulator on the channel with PET-MAD, 10 runs (303 atoms): 609 to 1,856 s each on 16 vCPUs (AMD EPYC, Intel Xeon).", "r²SCAN relaxation of the stack in our DFT code, 10 runs (399 atoms): 213 to 675 s each on 16 vCPUs (Intel Xeon)."]}